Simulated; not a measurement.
{"formula": "K2Sc2ZrS6", "space_group": "C2/m", "property": "spin–orbit splittings at the band edges", "method": {"name": "r²SCAN with spin–orbit coupling", "program": "dft", "known_error": "In our tests on 11 semiconductors with no atom heavier than tellurium, r²SCAN's split-off energies were typically 5% under the measured ones (in Carrier and Wei, arXiv:cond-mat/0403409), while its gaps are usually too narrow, and its spin splittings have had only one test against measurement (Sakano et al., arXiv:1205.3005)."}, "notes": ["The bands, and so the gap, were made self-consistent with spin–orbit coupling, with no atom moved.", "The crystal has an inversion, which with time reversal keeps every level twofold, so no band's spins are split.", "Coordinates of k are in the reciprocal axes of the conventional cell.", "The remaining notes are on the crystal's structure and ground state.", "The gap in r²SCAN+rVV10 is typically 20 to 30% too narrow, by our tests."], "values": {"r²SCAN_gap_without_the_coupling_eV": 1.87, "r²SCAN_gap_with_the_coupling_eV": 1.83, "valence_top_at": "Γ", "conduction_bottom_at": "zone-boundary point k = (0, 1, 0)", "valence_spin_splitting_meV": 0, "valence_spin_splitting_coefficient_α_eV_Å": 0, "conduction_spin_splitting_meV": 0, "conduction_spin_splitting_coefficient_α_eV_Å": 0}, "structure": {"cell": {"a": 6.477, "b": 11.212, "c": 7.714, "beta": 106.37}, "sites": [["K", "4g", 0, 0.1674, 0], ["Sc", "4h", 0, 0.3332, 0.5], ["Zr", "2c", 0, 0, 0.5], ["S", "4i", 0.2674, 0, 0.308], ["S", "8j", 0.2305, 0.1653, 0.6923]], "relaxed_in": "r²SCAN+rVV10", "starting_structure": "a calculated one from the Alexandria database"}, "ground_state": {"method": "r²SCAN+rVV10", "program": "dft", "energy_above_hull_meV_per_atom": 0, "magnetic_order": "none"}, "notes_on_the_results": {"notes": ["Without the coupling, neither edge is a threefold level that lies clear of the other bands, so no split-off energy is given."]}, "run_times": {"this_property": ["r²SCAN single point, 2 runs (11 atoms): 8 s (36 k-points) and 18 s (180 k-points) on 4 vCPUs (Intel Xeon).", "r²SCAN single point with band energies (11 atoms, 36 k-points, bands at 83 k-points): 10 s on 16 vCPUs (Intel Xeon).", "r²SCAN single point with band energies, 2 runs (11 atoms, 36 k-points): 7 s (bands at 15 k-points) and 10 s (bands at 34 k-points) on 4 vCPUs (AMD EPYC).", "r²SCAN+SOC single point with band energies (11 atoms, 36 k-points, with a search for the band edges over many further k-points): 14 s on 16 vCPUs (Intel Xeon).", "Together these used 9.3 vCPU-minutes."]}}